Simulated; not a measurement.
{"formula": "CuZn2Ga", "space_group": "Pmmn", "property": "orbital make-up of the electronic states", "method": {"name": "r²SCAN, with Löwdin's projections of the states", "program": "our DFT code", "known_error": "In our tests on 61 crystals, our DFT code and VASP agreed within 0.05 eV on a centre and 1 point on a share nine times in ten, but another choice of orbitals often changes a share by 10 to 60% of itself, and typically moves a centre by 0.1 eV, or by 0.3 for an early metal's d and 0.7 for a metal's p."}, "notes": ["Our DFT code projects the states on free atoms' orbitals, made orthogonal by Löwdin's method, and our own script averages over energy, so counts and shares are approximate.", "A shell's centre is the mean energy of the middle 80% of its filled states, over all its element's atoms, and its marks are the means around their 10% and 90% points. Its count includes its share of the bonds, so a formally empty shell has one too.", "In our tests against measurement (in arXiv:1505.05245 and arXiv:2007.11150), r²SCAN put the d states of Zn and Cd 1.6 to 3.2 eV too high.", "Energies are from the Fermi level, and states are counted down to −12 eV, or −17 for Zn 3d, Ga 4s and Ga 4p. A shell may have gaps between its marks, so its centre is a mean and needn't be a level. Weight in a distant band can pull a mark far out, and the centre too.", "Densities of states are of both spins, and are converged to about 5%, except beside narrow peaks and in dips. Those at the Fermi level are averaged over about 0.1 eV, so beside a steep edge they take in its tail."], "caution": "Some of these results are doubtful; see the notes after them.", "values": {"filled_shells": {"Cu 3d": {"electrons_per_atom": 9.8, "centre_eV": -3.78, "lower_mark_eV": -4.7, "upper_mark_eV": -2.9}, "Zn 3d": {"electrons_per_atom": 10.0, "centre_eV": -8.13, "lower_mark_eV": -8.6, "upper_mark_eV": -7.6}, "Ga 4s": {"electrons_per_atom": 1.6, "centre_eV": -6.82, "lower_mark_eV": -10.3, "upper_mark_eV": -1.7}, "Ga 4p": {"electrons_per_atom": 3.1, "centre_eV": -4.15, "lower_mark_eV": -8.7, "upper_mark_eV": -0.9}}, "states_at_the_fermi_level_per_eV_per_atom": 0.22, "mean_states_per_eV_per_atom_in_ranges_from_the_fermi_level": {"−1.5 to 0 eV": 0.24, "−0.3 to 0 eV": 0.22, "0 to 0.3 eV": 0.22, "0 to 1.5 eV": 0.28}, "shares_at_the_fermi_level_percent": {"Ga 4p": 34, "Ga 4s": 10, "Cu 3d": 8, "Zn 3d": 2, "the rest": 45}, "states_at_the_fermi_level_per_eV_per_atom_of_its_element": {"Cu 3d": 0.074, "Zn 3d": 0.008, "Ga 4s": 0.088, "Ga 4p": 0.3}}, "structure": {"origin_choice": 2, "cell": {"a": 4.171, "b": 5.252, "c": 5.099}, "sites": [["Cu", "2a", 0.25, 0.25, 0.2091], ["Zn", "4e", 0.25, 0.0041, 0.665], ["Ga", "2b", 0.25, 0.75, 0.1282]], "relaxed_in": "r²SCAN", "starting_structure": "a calculated one from the Alexandria database"}, "ground_state": {"method": "r²SCAN", "program": "our DFT code", "energy_above_hull_meV_per_atom": 80, "magnetic_order": "none"}, "notes_on_the_results": {"notes": ["Within 1.5 eV of the Fermi level the density of states, per eV and atom and averaged over about 0.1 eV, is highest (0.37) at +1.45 eV. Within 1.5 eV of the Fermi level it is lowest (0.21) at −0.35 eV.", "The rest of the states lies in shells that aren't named, such as most elements' outer s, or in no orbital, as between the atoms. At the Fermi level it is so large that the named shells are a poor description. Most metals' empty p shells aren't projected on, so their neighbours' counts and shares take in part of that weight.", "The remaining notes are on the crystal's structure and ground state.", "The crystal's relaxation began in space group P2_1/m with 8 atoms in the primitive cell, and ended within 0.03 Å of the higher symmetry of space group Pmmn."]}, "run_times": {"this_property": ["Our DFT code, r²SCAN single point with density of states (8 atoms, 441 k-points, 2,704-point k-mesh for the density of states): 54 s on 16 vCPUs (Intel Xeon)."]}}